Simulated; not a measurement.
{"material": "amorphous Sn₈₀Ge₁₄Zn₆ oxide", "nominal_atomic_percent": {"Ge": 4.76, "O": 65.99, "Sn": 27.21, "Zn": 2.04}, "how_its_cells_were_made": "The learned potential PET-MAD-S 1.6 cooled 6 melts of about 100 atoms (starting temperature 3200 to 3600 K) at 70 to 78 K/ps, with its pressure corrected to DFT's, to 45% of their starting temperature, and then to 300 K in a few ps. VASP, in r²SCAN+rVV10 without spin, then relaxed each glass's atoms and volume at 0 K. Springs kept the hot anions from pairing. So fast a quench leaves more disorder than a real glass has, and the composition may really crystallise or unmix.", "cell": "Number 5 of 6. One cell's values scatter about the glass's.", "atoms_in_the_cell": {"Ge": 5, "O": 66, "Sn": 27, "Zn": 2}, "structure": {"method": "A learned potential's quench, last relaxed in r²SCAN+rVV10 by our DFT code.", "cubic_cell_side_angstrom": 10.841, "positions_angstrom": {"Ge": [[0.46, 6.77, 2.1], [1.93, 5.93, 8.53], [1.51, 8.66, 7.85], [5.17, 0.3, 10.21], [3.4, 3.23, 6.78]], "O": [[10.6, 5.71, 0.87], [2.07, 0.66, 4.13], [0.78, 9.01, 4.93], [4.52, 4.34, 0.21], [5.4, 7.53, 2.24], [8.21, 3.58, 8.45], [6.14, 1.67, 10.55], [10.25, 6.96, 3.45], [8.45, 5.89, 10.17], [9.28, 4.41, 2.83], [0.57, 8.48, 1.56], [7.46, 9.42, 2.32], [1.5, 7.05, 7.01], [10.74, 10.02, 10.27], [5.95, 7.0, 10.33], [6.73, 4.95, 2.57], [4.92, 10.47, 3.23], [9.25, 1.19, 9.12], [8.54, 0.99, 0.9], [2.67, 8.67, 3.39], [7.81, 9.5, 10.2], [2.54, 1.69, 7.19], [10.82, 9.48, 7.54], [0.22, 5.13, 8.84], [0.82, 3.41, 4.39], [1.18, 2.12, 10.29], [5.28, 10.7, 8.49], [6.44, 2.16, 3.0], [9.04, 1.96, 3.53], [3.27, 7.9, 0.5], [8.7, 7.67, 8.08], [2.04, 6.11, 2.26], [6.05, 8.85, 6.64], [2.25, 4.53, 7.16], [0.08, 3.0, 7.05], [7.64, 10.76, 4.78], [5.34, 9.78, 0.48], [9.78, 3.19, 0.16], [2.77, 9.23, 6.61], [4.21, 6.84, 5.09], [3.59, 1.03, 10.27], [9.71, 5.75, 6.5], [4.23, 4.67, 2.97], [4.88, 3.47, 7.62], [8.49, 10.35, 7.24], [2.38, 9.84, 8.97], [3.45, 2.99, 4.99], [8.22, 7.15, 1.62], [3.58, 6.61, 8.62], [4.72, 0.57, 5.93], [8.9, 8.25, 5.39], [2.5, 10.31, 1.35], [9.8, 9.99, 3.43], [6.15, 4.33, 4.98], [1.08, 7.66, 9.35], [10.31, 0.91, 5.85], [1.49, 3.42, 1.73], [1.62, 5.79, 4.79], [7.11, 1.73, 7.13], [3.89, 2.12, 2.22], [2.29, 5.17, 10.16], [0.54, 0.93, 1.85], [8.45, 3.43, 5.78], [7.13, 6.95, 4.47], [7.24, 3.73, 0.6], [7.1, 5.72, 7.4]], "Sn": [[9.19, 2.02, 7.13], [5.48, 3.49, 1.67], [6.6, 10.73, 6.46], [2.43, 1.58, 0.97], [6.87, 8.3, 0.61], [4.13, 9.06, 2.07], [9.05, 5.64, 8.39], [8.53, 5.2, 1.15], [0.41, 4.69, 6.02], [5.47, 6.09, 3.77], [7.39, 7.45, 6.46], [3.53, 10.84, 7.56], [6.69, 3.82, 6.86], [9.23, 9.44, 8.89], [7.77, 3.55, 3.88], [8.58, 8.05, 3.4], [7.93, 2.41, 10.18], [2.42, 7.67, 5.15], [1.04, 9.98, 3.1], [4.17, 6.21, 10.49], [7.96, 0.46, 2.86], [1.68, 8.99, 10.75], [9.89, 9.88, 5.65], [4.05, 1.16, 4.07], [2.32, 4.46, 3.38], [0.68, 4.17, 10.69], [10.37, 1.05, 0.07]], "Zn": [[1.16, 1.75, 5.57], [10.58, 2.81, 2.77]]}}, "density": {"method": "The volume that VASP's r²SCAN+rVV10 gave after the learned potential's quench.", "known_error": "It was 4% from the measured density (root mean square) in 45 oxide glasses and dense films.", "g_per_cm3": 6.2}, "thermal_conductivity": {"method": "Calculated by the harmonic theory of Allen and Feldman, in r²SCAN+rVV10 without spin, by our plane-wave PAW DFT code. That relaxed the cell's atoms again at its volume, to 0.003 eV/Å, and found its force constants by perturbation theory, at 500 eV and Γ. They were interpolated to 4×4×4 wavevectors, with the long-ranged forces of the Born charges. A mode's diffusivity sums its couplings to the others by the heat flux, and we gave that sum's delta function a Gaussian's standard deviation of 1.1 meV, which is four spacings of the lower half of the modes. The modes have Bose–Einstein statistics, and the structure is frozen at every temperature. Anharmonicity, the long free paths of sound waves, any electrons' heat and a film's interfaces are left out.", "known_error": "It usually reads low, and it failed its check on films. For about 55 bulk oxide glasses at room temperature, it gave a median 0.8 of the measured value, and 0.65 to 1.1 for eight in ten. About a quarter of those were measured as diffusivities, which we multiplied by our own heat capacities. For 19 oxide and nitride films the median was 0.8 too, but that range was 0.5 to 1.6, and it predicted the changes between one laboratory's films no better than assuming none. In–Zn and In–Ga–Zn oxides read 0.45 to 0.75, and no oxide of Hf or Zr could be checked. Other temperatures are nearly unchecked, and the cold values can be much lower still, as Si₃N₄'s was at 100 K.", "at_300_k_w_per_m_k": 0.787, "along_x_y_and_z_at_300_k_w_per_m_k": [0.796, 0.812, 0.752], "by_temperature_w_per_m_k": {"100 K": 0.43, "150 K": 0.573, "200 K": 0.67, "250 K": 0.739, "300 K": 0.787, "400 K": 0.847, "500 K": 0.88, "600 K": 0.9}}, "dielectric_response": {"method": "Perturbation theory in r²SCAN+rVV10 by our DFT code, on a shifted 2×2×2 mesh, with the ions' part from the harmonic modes at Γ. One soft mode can dominate that part in a cell.", "known_error": "These weren't themselves checked against measurements. In 356 oxide cells both constants were a median 2% above those of a method in VASP, whose static constant erred by about 25% against measured oxides. That one was 1.6 to 1.8 times too high for five of nine films with much La or Zr, and only 0.4 to 0.6 of the four highest measured constants, those of Nb₂O₅, SrTa₂O₆, LaLuO₃ and a bismuth borate.", "electronic_dielectric_constant": 4.13, "static_dielectric_constant": 13.7, "mean_born_charges_e": {"Ge": 3.62, "O": -2.04, "Sn": 4.14, "Zn": 2.22}}, "run_times": ["r²SCAN+rVV10 relaxation, perturbation theory with a field and Allen–Feldman sums in our DFT code (100 atoms): 756 s on 16 vCPUs (AMD EPYC)."]}